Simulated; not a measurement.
{"property": "capture of carriers at a defect's level", "host": "wurtzite AlN", "formula": "AlN", "space_group": "P6_3mc", "defect": "As on a site of N", "symbol": "As_N", "level": "(+2/+1)", "series": ["Capture at the levels of As_N in wurtzite AlN", "Capture at the (+2/+1) level of As_N in wurtzite AlN, alone and with a neighbouring defect", "Capture at the (+2/+1) level of defects on a site of N in wurtzite AlN", "Capture at the (+2/+1) level of As on an anion's site, in several hosts"], "method": "Every value is calculated by DFT, and not measured, in our plane-wave PAW DFT code. Each is under its method's name: the screened hybrid HSE06; DD-r²SCAN, which is r²SCAN with a share of 1/ε∞ = 0.236 of unscreened exact exchange; the middle-range hybrid HISS; or plain r²SCAN, whose gap is too narrow. The cell has 160 sites, on r²SCAN's lattice, with one mean-value k-point and smooth cutoffs centred on 480 eV (HSE06 and HISS) and 510 eV (DD-r²SCAN and r²SCAN). Each charge's start came from a search of many sites, shapes and spins in r²SCAN and HSE06, on an earlier build. HSE06 relaxed those starts. To find two states that a downhill path joins, one charge's structure is then given the other charge and relaxed. Each method relaxed both states at those spins, and followed each along the line through the minima, with closed shells kept unpolarised. Lower electronic states were searched for at both minima's structures, and not at the other points. The points take a looser SCF tolerance than the default, which moved a test's energy by under 0.2 meV. Where the carrier leaves its orbital on the defect, the difference of the two curves is extended as a straight line. Levels have Kumagai and Oba's correction (Phys. Rev. B 89, 195205), and count from that method's own band edges. The ions beyond the cell are added, as a second vibration that a point charge displaces, to the relaxation energies, Huang–Rhys factors, light, barriers and cross-sections. Cross-sections follow Alkauskas, Yan and Van de Walle (Phys. Rev. B 90, 075202), on each method's anharmonic curves. All take HSE06's electron–phonon coupling with the bands within 26 meV of the edge, uncorrected for the cell's charge, and a point charge's Sommerfeld factor at HSE06's harmonic mean mass. That analysis is by our own code. There is no spin–orbit coupling, dispersion term, vibrational entropy or narrowing of the gap by vibrations.", "lab_check": {"result": "This kind missed most of the marks that were set before it was compared with measurements. Only its levels passed. The figures are HSE06's, mostly for Si, Ge and GaN, and no gate oxide or silicon nitride was checked.", "levels": "Passed in HSE06 and DD-r²SCAN, and missed in the other two. 55 of 57 were found, and missed by 0.13 eV on average (10% of the gap), and by up to 0.67. DD-r²SCAN's missed by 0.13, HISS's by 0.18 and r²SCAN's by 0.28. Differences within a host missed by 0.14 eV, which is 90% of their mean size, though those over 0.2 eV had the right sign in 93% of pairs. The only three in oxides (Ga₂O₃ and ZnO) were all about 0.4 eV too shallow (34 to 71% of their depth). HSE06's gaps of GaN and AlN are 8% too narrow, and the other hybrids' 5 to 16% too wide. Oxides' gaps may be further off.", "relaxation_energies": "Missed. 20 were too large by 0.17 eV on average (53% of the measured mean), as an offset and not a factor, and the other hybrids' were larger still. In GaN about 0.07 eV of that comes from how the measured ones are defined. Changes within a host were good to 28%, and those over 0.1 eV had the right sign in 96% of pairs. Ten phonon energies were 37% too low, largely as they leave out the ions beyond the cell.", "light": "Missed. All 16 energies were too low, by 0.45 eV on average (17%; DD-r²SCAN's missed by 12% and HISS's by 11%) and by up to 1.3 in ZnO, though changes over 0.2 eV within a host all had the right sign. Ten widths in GaN were within 11% on average, but their order was unreliable.", "cross_sections": "Missed badly. 30 of 44 got a value. The 16 that release under three times their relaxation energy were off by a median factor of 10, and by up to 10⁵. The other 14 were off by a median factor of about 6,000, and by up to 10¹⁰ or more, nearly all too low, as were all 7 at attractive centres.", "barriers": "Missed. The cross-sections' own had a value for only 11, which missed by 0.02 eV on average, or as much as their size. Of the 16 classical barriers on the curves, 8 were under 0.1 eV, and the rest were 0.12 to 2.3 eV. So a high barrier or a small cross-section here doesn't show that the real capture is slow."}, "known_error": "A random sample, of 69 levels of 25 defects, was repeated in HSE06 in a cell about twice as large, at one k-point. In gaps over 2 eV the levels moved by 0.3% of the gap on average, the relaxation energies by 1.5% of their mean and the barriers by 5% of theirs. In narrower gaps those were 1.3%, 7% and 27%, the last mostly in a few cases. Cross-sections typically moved under twofold, but at worst by over 10⁵ (in Ge). By the later, fuller set of those repeats, about one in nine distances between the minima, and one in seven Huang–Rhys factors, moved by 10% or more. Searching 26 crossings in all coordinates changed their barriers by about 20% of their mean, and lowered 5 by over 0.1 eV. In a small cell, VASP's HSE06 repeated 172 sums of the two relaxation energies to 0.3% of their mean in the wider gaps, and to 0.5% in the narrower. In one more it ended in another electronic state, and was 55% higher. A barrier that rests on an extended curve is rough. Searching 61 defects again, with three times the random moves, found a lower state at 7 of their 183 stable charges (4%).", "definitions": "Q is the mass-weighted distance along the straight line from the higher charge's minimum (x = 0) to the lower's (x = 1). A charge's relaxation energy is its energy at the other's structure above its own minimum. Its phonon energy is from the cell's curvature along Q about that minimum, and its Huang–Rhys factor counts the phonons in its relaxation. A barrier on the curves is the least classical energy at which the two states meet, with the carrier at its band's edge. Tunnelling or a crossing off the line can make a real activation energy far lower, and a repulsive centre's field adds to it. Marcus's is (released − λ)²/4λ, for the mean relaxation energy λ, where the two are within twofold. A capture is inverted if it releases more than the final charge's relaxation energy. Light's energies are vertical ones, between the level and that band's edge. They're given where they lie in the gap and both charges keep the carrier on the defect, and don't show that it glows. A width is at half height, for a Gaussian. It takes one vibration along the line for all those in the cell, and so is narrower than they would give wherever soft and stiff ones both take part. A cross-section is for direct capture by many phonons alone, into one final structure, and is the coefficient over √(3kT/m), with the density-of-states mass. It leaves out capture through excited or hydrogen-like states, other vibrations, Auger capture and light, so a real one can be far larger. The carrier is taken to be in its band, though many oxides trap holes by themselves. A host's atom between the sites, with an empty site beside it, has sometimes just swung aside by about 1 Å, with its bonds whole. A small v is a vacancy.", "notes_with_values_in_HSE06_unless_they_name_another_method": ["Some of these results are doubtful; see the notes after them."], "band_gap_eV": {"HSE06": 5.59, "DD-r²SCAN": 6.65, "HISS": 6.62, "r²SCAN": 4.91}, "level_above_valence_band_eV": {"HSE06": 0.62, "DD-r²SCAN": 1.03, "HISS": 0.91, "r²SCAN": 0.16}, "distance_between_the_minima_u½Å": {"HSE06": 1.55, "DD-r²SCAN": 1.55, "HISS": 1.56, "r²SCAN": 1.51}, "longest_move_of_an_atom_Å": {"HSE06": 0.13, "DD-r²SCAN": 0.13, "HISS": 0.14, "r²SCAN": 0.14}, "part_of_each_relaxation_energy_from_ions_beyond_the_cell_eV": 0.2, "states": [{"charge": 2, "net_spin_μB": 2, "structure_in_HSE06": "One As lies on a 4-fold site of N, with 4 Al at 2.31 to 2.49 Å. Of the host's other atoms, these have drawn together: N–Al from 3.08 to 2.15 Å.", "relaxation_energy_eV": {"HSE06": 0.63, "DD-r²SCAN": 0.67, "HISS": 0.71, "r²SCAN": 0.54}, "phonon_energy_meV": {"HSE06": 39, "DD-r²SCAN": 41, "HISS": 43, "r²SCAN": 37}, "Huang_Rhys_factor": {"HSE06": 13.0, "DD-r²SCAN": 13.0, "HISS": 14.0, "r²SCAN": 11.0}}, {"charge": 1, "net_spin_μB": 1, "structure_in_HSE06": "One As lies on a 4-fold site of N, with 4 Al at 2.27 to 2.47 Å.", "relaxation_energy_eV": {"HSE06": 0.7, "DD-r²SCAN": 0.75, "HISS": 0.79, "r²SCAN": 0.63}, "phonon_energy_meV": {"HSE06": 42, "DD-r²SCAN": 44, "HISS": 45, "r²SCAN": 40}, "Huang_Rhys_factor": {"HSE06": 14.0, "DD-r²SCAN": 14.0, "HISS": 15.0, "r²SCAN": 13.0}}], "electron_capture": {"reaction": "As_N(+2) + e⁻ → As_N(+1)", "centre": "attractive", "energy_released_eV": {"HSE06": 4.98, "DD-r²SCAN": 5.62, "HISS": 5.7, "r²SCAN": 4.75}, "barrier_rests_on_an_extended_curve_in": "HSE06, DD-r²SCAN, HISS and r²SCAN", "barrier_on_the_curves_eV": {"HSE06": "over 2.5", "DD-r²SCAN": "over 2.5", "HISS": "over 2.5", "r²SCAN": "over 2.5"}, "Marcus's_barrier_eV": {"HSE06": "over 2.5", "DD-r²SCAN": "over 2.5", "HISS": "over 2.5", "r²SCAN": "over 2.5"}, "emitted_light_eV": {"HSE06": 4.27, "DD-r²SCAN": 4.88, "HISS": 4.92, "r²SCAN": 4.12}, "its_width_at_0_K_eV": {"HSE06": 0.5, "DD-r²SCAN": 0.51, "HISS": 0.53, "r²SCAN": 0.48}, "absorbed_light_that_frees_the_carrier_eV": {"DD-r²SCAN": 6.29, "HISS": 6.42}, "doubts_on_the_cross_section": "In HSE06 the capture releases over three times its relaxation energy, where one vibration gives far too little, and other routes usually take over. The coupling along the line is very weak, as it is where symmetry forbids it, so other vibrations, or a band just past the edge, may carry the capture. An attractive centre often captures much faster through its hydrogen-like states.", "direct_multiphonon_cross_section_at_300_K_cm²": {"HSE06": "under 1e-24", "DD-r²SCAN": "under 1e-24", "HISS": "under 1e-24", "r²SCAN": "under 1e-24"}, "in_HSE06": {"coupling_eV_per_u½Å": 0.0007, "coupling_taken_at": "As_N(+1)", "Sommerfeld_factor_at_300_K": 22.0}}, "hole_capture": {"reaction": "As_N(+1) + h⁺ → As_N(+2)", "centre": "repulsive", "energy_released_eV": {"HSE06": 0.62, "DD-r²SCAN": 1.03, "HISS": 0.91, "r²SCAN": 0.16}, "barrier_rests_on_an_extended_curve_in": "DD-r²SCAN and HISS", "barrier_on_the_curves_eV": {"HSE06": 0.0, "DD-r²SCAN": 0.05, "HISS": 0.02, "r²SCAN": 0.08}, "Marcus's_barrier_eV": {"HSE06": 0.0, "DD-r²SCAN": 0.04, "HISS": 0.01, "r²SCAN": 0.08}, "emitted_light_eV": {"DD-r²SCAN": 0.36, "HISS": 0.2}, "absorbed_light_that_frees_the_carrier_eV": {"HSE06": 1.32, "DD-r²SCAN": 1.77, "HISS": 1.7, "r²SCAN": 0.78}, "doubts_on_the_cross_section": "The coupling along the line is very weak, as it is where symmetry forbids it, so other vibrations, or a band just past the edge, may carry the capture.", "direct_multiphonon_cross_section_at_300_K_cm²": {"HSE06": 6.5e-21, "DD-r²SCAN": 2.2e-21, "HISS": 4.6e-21, "r²SCAN": 4e-22}, "its_range_among_the_hybrids_in_decades": 0.5, "in_HSE06": {"coupling_eV_per_u½Å": 0.0009, "coupling_taken_at": "As_N(+2)", "Sommerfeld_factor_at_300_K": 0.0011, "coefficient_at_300_K_cm³_per_s": 6e-14, "cross_section_cm²": {"150 K": 8.9e-22, "450 K": 1.5e-20}, "its_activation_energy_near_300_K_eV": 0.06}}, "agreement_between_methods": {"the_level_lies": {"in the gap's lower half": "HSE06, DD-r²SCAN, HISS and r²SCAN"}, "the_lower_barrier_on_the_curves_is": {"the hole's": "HSE06, DD-r²SCAN, HISS and r²SCAN"}, "the_electron's_capture_is": {"inverted": "HSE06, DD-r²SCAN, HISS and r²SCAN"}, "the_hole's_capture_is": {"not inverted": "HSE06 and r²SCAN", "inverted": "DD-r²SCAN and HISS"}, "range_of_λ_among_the_hybrids_as_percent_of_its_mean": 12}, "atoms_in_HSE06": {"orbital_that_takes_the_carrier": "By Löwdin's projections at x = 0.5 and one k-point, which can make like atoms differ, it has 48% on As1 (mostly p), 8% on N2 (mostly p) and 8% on N1 (mostly p), and 5% on the half of the atoms that is furthest from the defect.", "bonds_and_near_distances_that_change_most_Å_from_+2_to_+1": ["N3–Al4 2.147 → 2.313", "Al3–As1 2.376 → 2.265", "Al2–As1 2.371 → 2.267", "Al5–Al4 2.620 → 2.688", "Al6–Al4 2.624 → 2.691", "Al7–Al4 2.623 → 2.689"], "columns": "atom | place at x = 0, in Å from the defect's middle | move to x = 1, in Å | moments at x = 0 and 1, in μB | Bader charges likewise", "nearest_atoms": ["As1 | 0.00 0.00 0.00 | 0.00 0.04 0.11 | 0.88 0.45 | -1.17 -1.69", "Al1 | 0.00 -2.14 0.88 | 0.00 0.03 -0.02 | 0.04 0.02 | 2.44 2.43", "Al2 | 1.85 1.17 0.91 | 0.00 -0.06 -0.05 | 0.08 0.02 | 2.43 2.43", "Al3 | -1.85 1.17 0.92 | 0.01 -0.06 -0.04 | 0.08 0.02 | 2.43 2.43", "Al4 | 0.00 0.02 -2.49 | 0.00 0.01 0.13 | 0.06 0.08 | 2.46 2.45", "N1 | 3.12 0.05 0.19 | 0.07 0.00 0.00 | 0.08 0.00 | -2.43 -2.49", "N2 | -3.12 0.05 0.19 | -0.07 0.00 0.00 | 0.09 0.00 | -2.43 -2.49", "N3 | 0.00 0.04 -4.64 | 0.00 0.00 -0.03 | 0.00 0.00 | -2.51 -2.50", "Al5 | 0.00 -1.88 -4.30 | 0.00 0.03 0.02 | 0.01 0.01 | 2.48 2.48", "Al6 | -1.65 0.99 -4.29 | 0.02 -0.01 0.01 | 0.01 0.01 | 2.48 2.48", "Al7 | 1.65 0.99 -4.29 | -0.01 -0.01 0.01 | 0.01 0.01 | 2.48 2.48"]}, "curves_in_HSE06": {"columns": "x | Q in u½Å | the cell's energy in eV above its own minimum, of As_N(+2) | of As_N(+1). Brackets mark a point that the curve leaves out, as one charge's electrons are changing their state there or before it, and a dash one that wasn't obtained.", "points": ["-2.31 | -3.57 | 2.621 | –", "-1.72 | -2.66 | 1.413 | –", "-1.14 | -1.77 | 0.609 | –", "-0.56 | -0.87 | 0.145 | (1.179)", "0.00 | 0.00 | 0.000 | 0.503", "0.25 | 0.39 | 0.028 | 0.283", "0.50 | 0.77 | 0.110 | 0.126", "0.75 | 1.16 | 0.244 | 0.032", "1.00 | 1.55 | 0.429 | 0.000", "1.53 | 2.36 | (0.878) | 0.140", "2.09 | 3.23 | – | 0.600", "2.66 | 4.12 | – | 1.398", "3.27 | 5.07 | – | 2.594"]}, "host_crystal": {"primitive_cell_Å": ["3.1071 0.0000 0.0000", "-1.5536 2.6908 0.0000", "0.0000 0.0000 4.9789"], "supercell_matrix": [[-4, 0, 0], [1, -2, 2], [2, 5, 0]], "nearest_image_Å": 12.4, "means_over_directions_in_r²SCAN": {"optical_permittivity": 4.24, "static_permittivity": 8.23, "mean_longitudinal_optical_phonon_meV": 113}, "masses_of_one_band_and_valley_in_HSE06": {"electron": {"density_of_states": 0.3, "harmonic_mean": 0.3}, "hole": {"density_of_states": 1.6, "harmonic_mean": 0.64}}}, "notes_on_the_results": {"notes_with_values_in_HSE06_unless_they_name_another_method": ["In the search for starts As_N(+2) had another spin within 0.1 eV, so its spin is undecided."]}, "run_times": ["HSE06 relaxation and search for lower electronic states in our DFT code, 3 runs (160 atoms): 18 to 25 s each on one H100.", "HSE06 in our DFT code: both charges' relaxations, the points of both curves, and the searches for lower electronic states (160 atoms): 3,583 s on 32 vCPUs (AMD EPYC 9755).", "HSE06 relaxation of the perfect supercell, and band edges in the primitive cell, in our DFT code (160 atoms): 16 s on one H200.", "HSE06 electron–phonon couplings with the band edges in our DFT code (160 atoms): 104 s on one H100.", "DD-r²SCAN in our DFT code: both charges' relaxations, the points of both curves, and the searches for lower electronic states (160 atoms): 280 s on one H100.", "DD-r²SCAN relaxation of the perfect supercell, and band edges in the primitive cell, in our DFT code (160 atoms): 17 s on one H200.", "HISS in our DFT code: both charges' relaxations, the points of both curves, and the searches for lower electronic states (160 atoms): 230 s on one H100.", "HISS relaxation of the perfect supercell, and band edges in the primitive cell, in our DFT code (160 atoms): 34 s on one H200.", "r²SCAN in our DFT code: both charges' relaxations, the points of both curves, and the searches for lower electronic states (160 atoms): 636 s on 32 vCPUs (Intel Xeon 6975P-C).", "r²SCAN relaxation of the perfect supercell, and band edges in the primitive cell, in our DFT code (160 atoms): 12 s on one H200."]}